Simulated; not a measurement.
{"formula": "Y3NbCo8", "space_group": "R3m", "property": "magnetic moments under pressure", "method": {"name": "r²SCAN, from cells of slightly less and more volume with the shape and atoms relaxed, at 0 K", "program": "dft", "known_error": "In our tests of r²SCAN on three strongly magnetic metals, the net moment's fall with pressure was within 12% of the measured one in two of them, but three times too small in YFe₂, and in 29 crystals whose d ln m/d ln V was 1 or more, another meta-GGA found no magnetic order in half, and typically differed by a factor of two in the rest."}, "notes": ["The remaining notes are on the crystal's structure and ground state.", "r²SCAN puts the magnetic metals Cr, Fe and Co too low in energy beside many of their compounds, so one that has been made can seem unstable, most of all where that element is among its competing phases.", "r²SCAN can give a metal moments that are too large, or that the real one lacks, and can choose the wrong order."], "caution": "Some of these results are doubtful; see the notes after them.", "structure": {"cell": {"a": 4.999, "c": 24.438}, "sites": [["Y", "3a", 0, 0, 0], ["Y", "3a", 0, 0, 0.1261], ["Y", "3a", 0, 0, 0.5014], ["Nb", "3a", 0, 0, 0.6247], ["Co", "3a", 0, 0, 0.3131], ["Co", "3a", 0, 0, 0.8123], ["Co", "9b", 0.1643, 0.8357, 0.8993], ["Co", "9b", 0.1688, 0.8312, 0.3932]], "relaxed_in": "r²SCAN", "starting_structure": "a calculated one from the Alexandria database"}, "values": {"log_moment_slope_with_log_volume": null, "hydrostatic_bulk_modulus_GPa": null}, "ground_state": {"method": "r²SCAN", "program": "dft", "energy_above_hull_meV_per_atom": 116, "magnetic_order": "ferrimagnetic", "kind_of_order_is_decided_in_this_method": false}, "notes_on_the_results": {"notes": ["Under pressure the cell's shape doesn't follow smoothly, so the numbers that follow may be far off, and don't count as results. With 2% less and more volume (steps of 0.02 in ln V), and the shape and atoms relaxed, in the same magnetic order, the pressure changes by +2.70 and −2.25 GPa, which is a bulk modulus of 124 GPa. Each 1% of volume changes a by 0.40% and c by 0.19%. The integral of the spin density's size, which is 1.27 μB per atom, changes by −3.72% when squeezed and by +4.10% when stretched, so d ln m/d ln V is 1.95. The net moment changes by −0.235 and +0.382 μB per formula unit.", "Its elastic constants didn't settle whether the structure is mechanically stable, and these results are for it with its symmetry kept.", "The remaining notes are on the crystal's structure and ground state.", "The magnetic order is undecided, since the lowest states are too close to rank with confidence."]}, "run_times": {"this_property": ["r²SCAN relaxation in a fixed cell, 7 runs (12 atoms, 500 k-points, spin-polarised): from 69 s (3 steps) to 3.1 min (4 steps) on 16 vCPUs (Intel Xeon), summing to 14 min."]}}